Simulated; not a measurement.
{"formula": "FrNa5As2", "space_group": "Immm", "property": "relaxed structure and formation energy", "method": {"name": "r²SCAN+rVV10", "program": "dft", "known_error": "On compounds with a large volume per atom in our tests, it missed measured formation enthalpies by 0.06 eV per atom and volumes by 1.7% on average."}, "notes": ["A learned potential took the relaxation's first steps, and DFT finished it. No distortion of lower symmetry was looked for, except any that an order of spins or orbitals brings, so the crystal may be unstable against one.", "The values with spin–orbit coupling rest on a further run, with no atom moved. All the others leave it out.", "The hull is built from a list of measured and predicted phases of these elements, in the same method. Most of those were relaxed by a learned potential and then loosely by DFT, which in a few left the potential's cell as it was.", "A label such as Na1 counts that element's sites, in the structure's order.", "Our list of phases has no other structure of this formula, so none was compared.", "Nearly all the compounds of Fr from which the hull is built are copies of like elements' compounds, so a missing competing phase is likelier than usual.", "Francium has no stable isotope, so this crystal is radioactive."], "caution": "Some of these results are doubtful; see the notes after them.", "values": {"formation_energy_eV_per_atom": -0.485, "energy_above_hull_meV_per_atom": 33, "band_gap_eV": 0.16, "gap_is_direct": true, "least_direct_gap_eV": 0.16, "density_g_per_cm3": 3.08, "volume_Å3_per_atom": 32.91, "magnetic_order": "none", "formation_energy_with_spin_orbit_eV_per_atom": -0.488, "band_gap_with_spin_orbit_eV": 0.12, "least_direct_gap_with_spin_orbit_eV": 0.12, "dimensions_of_bonding": 3, "is_polar": false, "nearest_neighbours_Å": {"Na–As": 2.81, "Fr–Na": 3.93}, "neighbours": {"Fr": "14 Na (4 at 3.93, 2 at 4.40 and 8 at 4.46 Å), 4 As at 4.03 Å and 2 Fr at 5.03 Å", "Na1": "2 As at 2.81 Å (180° apart), 8 Na at 3.77 Å and 2 Fr at 4.40 Å", "Na2": "3 As (1 at 2.95 and 2 at 2.99 Å), 5 Na (2 at 3.09, 1 at 3.11 and 2 at 3.77 Å) and 3 Fr (1 at 3.93 and 2 at 4.46 Å)", "As": "7 Na (1 at 2.81, 2 at 2.95 and 4 at 2.99 Å) and 2 Fr at 4.03 Å"}, "lowest_mixture_of_other_formulas": [{"formula": "Na3As", "space_group": "P6_3/mmc", "share_of_atoms": 0.833, "formation_energy_eV_per_atom": -0.544, "structure_is_from": "the Materials Project"}, {"formula": "Fr3As", "space_group": "P6_3cm", "share_of_atoms": 0.167, "formation_energy_eV_per_atom": -0.389, "structure_is_by_analogy": true}], "energy_above_that_mixture_meV_per_atom": 33}, "structure": {"cell": {"a": 5.026, "b": 8.798, "c": 11.909}, "sites": [["Fr", "2a", 0, 0, 0], ["Na", "2d", 0.5, 0, 0.5], ["Na", "8l", 0, 0.1769, 0.303], ["As", "4j", 0.5, 0, 0.2642]], "relaxed_in": "r²SCAN+rVV10", "before_relaxation": {"source": "a guess, made by putting other elements into another crystal's structure, with its cell estimated from like compounds, by learned potentials and a fit to DFT's volumes", "space_group": "Immm", "cell": {"a": 5.051, "b": 8.874, "c": 11.928}, "sites": [["Fr", "2a", 0, 0, 0], ["Na", "2d", 0.5, 0, 0.5], ["Na", "8l", 0, 0.1755, 0.2997], ["As", "4j", 0.5, 0, 0.2614]]}}, "notes_on_the_results": {"notes": ["With a gap as narrow as this crystal's, r²SCAN+rVV10 can put the wrong valley lowest, as it does in Ge.", "Through its 2 As, Na1 shares corners with 12 Na (Na–As–Na 81 to 106°). Through its 3 As, Na2 shares edges with 3 Na, and corners with 12 Na (Na–As–Na 81 to 162°). That count leaves out Fr.", "The formation energy is relative to bcc Fr (a calculated form, as the solid has never been made), bcc Na and grey As.", "The relaxed crystal is itself among the listed phases, one built by analogy with a form of CsNa₅As₂.", "No moments survive from a start with parallel spins.", "The band gap is direct, at Γ.", "Spin–orbit coupling changes the gap by at most a third, and on average narrows the direct gaps by under a third of the least one, so the bands are taken not to be inverted by it.", "In r²SCAN+rVV10, a gap as narrow as this crystal's is often half the real one, or less."]}, "run_times": {"relaxation_and_ground_state": ["The learned potential PET-MAD, first guess at the structure, which DFT may not use (8 atoms): 10 s on 4 vCPUs (AMD EPYC).", "r²SCAN+rVV10 single point, 5 runs (8 atoms): from 16 s (45 k-points, light settings) to 48 s (45 k-points, spin-polarised) on 4 vCPUs (Intel Xeon), summing to 2.6 min.", "r²SCAN+rVV10 relaxation (8 atoms, 72 k-points, 5 steps): 24 s on 16 vCPUs (Intel Xeon).", "r²SCAN+rVV10 single point with band energies (8 atoms, 96 k-points, bands at 102 k-points): 17 s on 16 vCPUs (Intel Xeon).", "r²SCAN+rVV10 single point with band energies, 2 runs (8 atoms, 96 k-points): 33 s (bands at 10 k-points) and 38 s (bands at 12 k-points) on 4 vCPUs (Intel Xeon).", "r²SCAN+rVV10+SOC single point with band energies, 2 runs (8 atoms, 45 k-points): 57 s (bands at 11 k-points) and 2.4 min (with a search for the band edges over many further k-points) on 16 vCPUs (Intel Xeon).", "Together these used 81 vCPU-minutes."]}}